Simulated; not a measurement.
{"formula": "W4Fe3", "space_group": "P6/mmm", "property": "optical response and colour of a metal", "method": {"name": "r²SCAN", "program": "dft", "known_error": "In our tests on 21 metals, its reflectance near 633 nm missed the measured one by 4 percentage points in the median, but by 19 to 28 in copper, TiN and AuAl₂, and in an earlier test by 38 in VN."}, "notes": ["The spectrum is that of independent particles, without local fields or spin–orbit coupling. The free electrons' damping isn't calculated, but taken as 0.1 eV. The transitions between bands are smeared by 0.1 eV, and their lifetimes, which would smooth peaks and dips, are left out.", "A reflectance is a flat surface's at normal incidence, and the colour is that of its mirror reflection in daylight. They and ε are means over polarisations. The film is free-standing and has that mean ε, and the sunlight is AM1.5G. The sphere is far smaller than the wavelength, and a value for a range is a mean over photon energy.", "These are the figures of the magnetic order that is given, and can change much with that order. The plasma energy and colour can be far off if the moments are false.", "The lowest plasmon is taken as the first energy at which ε₁ rises through zero with an ε₂ under 2, or under 5 if that zero is sharp.", "The remaining notes are on the crystal's structure and ground state.", "r²SCAN puts the magnetic metals Cr, Fe and Co too low in energy beside many of their compounds, so one that has been made can seem unstable, most of all where that element is among its competing phases.", "r²SCAN can give a metal moments that are too large, or that the real one lacks, and can choose the wrong order."], "caution": "The crystal's structure or ground state is in some doubt; see the notes after the results.", "structure": {"cell": {"a": 4.766, "c": 4.914}, "sites": [["W", "2c", "1/3", "2/3", 0], ["W", "2e", 0, 0, 0.2457], ["Fe", "3g", 0.5, 0, 0.5]], "relaxed_in": "r²SCAN", "starting_structure": "a calculated one from the Alexandria database"}, "values": {"unscreened_plasma_energy_of_free_electrons_eV": 3.29, "polarisation_of_plasmon_and_onset": "none, as they are those of the mean ε", "lowest_plasmon_eV": null, "interband_onset_eV": null, "reflectance_percent": {"450 nm": 59, "550 nm": 59, "633 nm": 64, "650 nm": 65}, "permittivity_at_633_nm": {"ε1": -6.3, "ε2": 31}, "interband_ε2": {"0.5 eV": 124, "0.75 eV": 81, "1 eV": 71, "1.25 eV": 50, "1.5 eV": 42, "2 eV": 30, "3 eV": 20, "5 eV": 14}, "plasmonic_quality_−ε1/ε2_at_633_nm": 0.2, "colour_CIELAB": {"L*": 82, "a*": 2, "b*": 1, "C*": 2}, "sunlight_absorbed_by_an_opaque_piece_percent": 34, "daylight_through_a_10_nm_film_percent": 15, "width_of_hyperbolic_range_eV": 0.0, "absorption_of_a_small_sphere_in_water_um2_per_um3": {"400 to 700 nm": 11, "700 to 1350 nm": 3.1}, "mean_interband_ε2_from_800_to_2500_nm": 69}, "ground_state": {"method": "r²SCAN", "program": "dft", "energy_above_hull_meV_per_atom": 162, "magnetic_order": "antiferromagnetic"}, "notes_on_the_results": {"notes": ["The mean ε₁ first rises through zero at 9.71 eV, but with an ε₂ of 3.2 that is too damped to count as a plasmon. With such a loss a zero counts only if its width is under a fifth of its energy, and this one's width is 5.42 eV. The mean ε has no plasmon up to 24 eV.", "The mean ε₂ of the transitions between bands is already over 1 at 0.3 eV, the lowest energy that is looked at, so no onset is given.", "The absorption of a small sphere of it in water has no strong, clear peak between 0.5 and 5 eV, but rises to 38 μm² per μm³ by 5 eV. The sphere's plasmon needs ε₁ near −3.5 and a small ε₂.", "From 0.44 eV to 1.04 eV, ε₁ is negative for one polarisation and positive for another, and that is the widest of several such stretches. But to count as hyperbolic it has to be larger in size than ε₂ in both, and no such range is 0.05 eV wide. Within that stretch it comes nearest at 0.74 eV, where ε is −28 + 82i across c and 27 + 88i along c.", "The remaining notes are on the crystal's structure and ground state.", "Spin–orbit coupling takes the ground state's density of states at the Fermi level from 0.93 to 0.65 per eV per atom. So large a change may come from a sharp peak, and is then unreliable."]}, "run_times": {"this_property": ["r²SCAN single point with independent-particle optics (14 atoms, 605 k-points, 236 bands, k·p interpolation between the k-points, spin-polarised): 2.2 min on 16 vCPUs (AMD EPYC)."]}}